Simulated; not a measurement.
{"what": "The least recoil energy that knocks SiF off a surface, as in sputtering and in the ion step of plasma atomic layer etching", "surface": "β-Si₃N₄(0001) with 6.0 F and 6.0 NH per nm²", "kick": "It's given to the group SiF, led by its Si, along the outward normal. All its atoms get the same velocity, whereas a real collision usually hits one. Of a recoil of the Si alone, only 60% would be the motion of the group as a whole, so its threshold could be quite different.", "series": "Other records change the material, its ending, the modifier, its coverage, the kicked atoms or the angle.", "method": "Born–Oppenheimer molecular dynamics in plane-wave PAW DFT, with r²SCAN in VASP, a cutoff of 400 eV and no dipole correction. It has Γ alone, Gaussian smearing of 0.08 eV, whose free energy it follows, and the PAW files F, H, N and Si.", "search": "The kicked atoms are given one common velocity, and the rest start still, at 0 K. Velocity Verlet moves them on VASP's forces, with no thermostat and a time step that keeps each move under about 0.1 Å. As bonds stretch, the electrons are solved again from spin-polarised starts, and a lower state is taken. A trial near the threshold then goes back to about where that state became the lower. The energy that it still gains is added to the outward motion of the kicked atoms and their ligands. A trial ends once the leading atom has turned back, or has come clear, with whatever it carries, by 2.5 Å more than the covalent radii's sum and at least 4 Å, or by 0.8 Å less once it's over the whole slab and pulled by under 0.2 eV/Å. One that does neither in 1.6 ps or 700 steps, or that nears the slab's next image, counts as not leaving. One that is clear counts as leaving if it has energy to spare. That is its kinetic energy along the normal, less the binding that remains and the numerical drift of the total energy, of which a hot molecule, or one with atoms that weren't kicked, is charged only its rise's share. The binding comes from the slab and the fragment calculated apart, each neutral and as it stands. Kicks are tried until one that takes it off and one that doesn't lie within 6%. That assumes that a stronger kick never does less, which can fail where the atom runs into others or can take them with it. Where that seemed likely, a weaker kick was tried too.", "limits": "This is one site and one direction, and counts only the first flight. What leaves is taken to be neutral, and the electrons stay in their lowest state that was found. Their total spin is free to change, which a real flight may be too quick for, and would then cost more. There are no vibrations, which would spread the threshold, and no spin–orbit coupling, which would lower it for a heavy open-shell atom. It isn't the ion energy at which sputtering begins, since an ion passes on only part of its energy, and that has to be turned outwards.", "check_against_measurements": "Three thresholds in r²SCAN were checked against electron-beam damage. A threshold's largest part is the energy to free an atom, which was checked by 24 elements' cohesive energies, without zero-point or spin–orbit terms. In r²SCAN those are a mean of 0.36 eV (6%) off, and the differences between elements 0.51 eV (25%), of which 94% have the right sign. The three thresholds meet the marks that were set beforehand, and those differences miss theirs, of 20%. Neither check has a surface of this sort, so it's unchecked.", "slab": "F₉H₂₇N₆₀Si₄₅, over 150 Å². The slab was cut from the bulk crystal, with five atomic planes. Its lowest layers are held at the bulk's places, and their cut bonds are capped with H. Its top was annealed with the learned potential PET-MAD-S 1.6, and r²SCAN+rVV10 then chose among several forms. The crystal's own narrow channels run straight through the slab, to its held back. Its lowest empty level lies at its back. Its lattice is r²SCAN+rVV10's, from our DFT code. Its free atoms were relaxed in r²SCAN in VASP, to a largest force of 0.04 eV/Å.", "threshold_in_r²SCAN": {"eV": 21.3, "between_eV": [20.72, 21.86], "found": "as the middle of those two kicks, to within 2.7%", "the_Si_leaves_just_above_it_as": "SiF(NH)"}, "the_kicked_atoms": {"about": "In r²SCAN, before the kick. Bonds are judged by distance, up to 1.25 times the covalent radii's sum, but none is counted between a compound's cations, and only one for an H on a non-metal. Bader's charges scatter by about 0.1 e between like atoms.", "kicked_mass_Da": 47.1, "depth_of_the_Si_under_the_highest_atom_Å": 1.28, "bonds_to_the_rest_Å": {"Si–N": [1.69, 1.71, 1.72]}, "bonds_within_the_group_Å": {"Si–F": [1.6]}, "Bader_charges_e": {"the_kicked_Si": 3.13, "the_whole_group": 2.27, "mean_of_the_atoms_that_hold_it": {"N": -2.2}}, "the_slab's_gap_on_these_k_points_eV": 4.95}, "frozen_removal_energy": {"about": "The energy to take the kicked atoms far away with every atom frozen, theirs and the slab's, as single points on the r²SCAN structure. The slab and the free atoms are each neutral, and each the lowest that a few starting spins led to. The other methods start from r²SCAN's electronic states, and only rVV10 has long-range dispersion. Nothing relaxes, so it's more than a desorption energy.", "eV": {"r²SCAN": 13.22, "r²SCAN+rVV10": 13.46, "PBEsol": 13.35, "RPBE": 11.87, "HSE06": 13.37}, "the_methods": "agree that it costs energy", "spread_eV": 1.58, "spread_%_of_r²SCAN's": 12.0, "moments_in_r²SCAN_μB": {"free SiF": 1, "the slab that is left": 3.0}}, "trials_in_r²SCAN": [{"kick_eV": 18.8, "outcome": "the Si turned back", "after_fs": 124, "steps_calculated": 95, "highest_rise_of_the_group's_centre_Å": 2.84, "drift_of_the_total_energy_%_of_the_kick": 1.1}, {"kick_eV": 20.72, "outcome": "the Si turned back", "after_fs": 109, "steps_calculated": 84, "highest_rise_of_the_group's_centre_Å": 3.18, "gained_by_changes_of_spin_state_eV": 0.03, "drift_of_the_total_energy_%_of_the_kick": 0.7}, {"kick_eV": 21.86, "outcome": "SiF(NH) leaves", "after_fs": 147, "steps_calculated": 114, "highest_rise_of_the_group's_centre_Å": 4.26, "kinetic_energy_along_the_normal_eV": 0.79, "binding_that_remains_eV": 0.08, "spare_eV": 0.67, "gained_by_changes_of_spin_state_eV": 0.02, "drift_of_the_total_energy_%_of_the_kick": 0.4}, {"kick_eV": 23.5, "outcome": "SiF leaves", "after_fs": 87, "steps_calculated": 73, "highest_rise_of_the_group's_centre_Å": 4.82, "kinetic_energy_along_the_normal_eV": 3.68, "binding_that_remains_eV": 0.24, "spare_eV": 3.33, "gained_by_changes_of_spin_state_eV": 0.07, "drift_of_the_total_energy_%_of_the_kick": 0.7}], "the_slowest_flight_that_left": {"about": "In r²SCAN, after the kick of 21.86 eV. The rise, the kinetic energy and the pull are along the normal, for the centre of mass of the kicked atoms with any ligands that hung on them, less any that have broken away. Their moment is that within the PAW spheres, which hold only part of it.", "columns": ["fs", "rise_Å", "kinetic_energy_eV", "the_cell's_potential_energy_eV", "pull_back_eV_per_Å", "moment_μB"], "rows": [[5.73, 0.53, 19.37, 2.39, 7.75, 0.0], [11.63, 1.03, 14.99, 5.97, 9.38, 0.0], [19.05, 1.56, 10.27, 9.56, 7.57, 0.17], [27.44, 2.05, 6.91, 12.06, 6.2, 0.22], [37.19, 2.51, 4.33, 14.18, 5.05, 0.05], [52.19, 3.04, 1.95, 15.9, 3.86, 0.14], [76.17, 3.52, 0.36, 16.18, 3.35, 0.17], [119.61, 4.0, 0.24, 15.74, 1.25, 0.02]], "hardest_pull_eV_per_Å": 9.38, "at_a_rise_of_Å": 1.03, "as_SiF(NH)_comes_clear": {"angle_from_the_normal_deg": 50, "kinetic_energy_of_its_sideways_motion_eV": 1.14, "kinetic_energy_of_its_rotation_and_vibration_eV": 2.95, "kinetic_energy_of_the_slab_eV": 2.51, "largest_move_of_an_atom_of_the_slab_Å": 0.65}}, "tests_of_the_method": {"The frozen removal energy in r²SCAN on a shifted 2×2 mesh": {"eV": 13.21, "difference_eV": 0.0, "difference_%": 0.0}}, "structure": {"about": "In Å, with atoms counted from 0.", "cell": [[13.158, 0.0, 0.0], [-6.579, 11.395, 0.0], [0.0, 0.0, 22.3]], "symbols": ["Si", "Si", "Si", "Si", "Si", "Si", "Si", "Si", "Si", "N", "N", "N", "N", "N", "N", "N", "N", "N", "N", "N", "N", "Si", "Si", "Si", "Si", "Si", "Si", "Si", "Si", "Si", "N", "N", "N", "N", "N", "N", "N", "N", "N", "N", "N", "N", "Si", "Si", "Si", "Si", "Si", "Si", "Si", "Si", "Si", "N", "N", "N", "N", "N", "N", "N", "N", "N", "N", "N", "N", "Si", "Si", "Si", "Si", "Si", "Si", "Si", "Si", "Si", "N", "N", "N", "N", "N", "N", "N", "N", "N", "N", "N", "N", "Si", "Si", "Si", "Si", "Si", "Si", "Si", "Si", "Si", "N", "N", "N", "N", "N", "N", "N", "N", "N", "N", "N", "N", "H", "H", "H", "H", "H", "H", "H", "H", "H", "H", "H", "H", "H", "H", "H", "H", "H", "H", "H", "H", "H", "H", "H", "H", "H", "H", "H", "F", "F", "F", "F", "F", "F", "F", "F", "F"], "positions": [[1.52, 2.207, 3.197], [1.52, 9.804, 3.197], [8.099, 6.006, 3.197], [3.908, 4.011, 3.197], [10.487, 0.212, 3.197], [-2.672, 7.809, 3.197], [1.152, 5.177, 3.197], [7.731, 1.378, 3.197], [7.731, 8.975, 3.197], [2.193, 3.798, 3.197], [8.772, 0.0, 3.197], [-4.386, 7.597, 3.197], [-0.203, 9.989, 3.197], [6.376, 6.19, 3.197], [-0.203, 2.392, 3.197], [4.609, 2.426, 3.197], [4.609, 10.023, 3.197], [-1.97, 6.225, 3.197], [-4.406, 10.375, 3.197], [2.173, 6.577, 3.197], [8.752, 2.779, 3.197], [5.059, 1.591, 4.649], [5.059, 9.188, 4.649], [-1.52, 5.39, 4.649], [-3.908, 11.183, 4.649], [2.672, 7.384, 4.649], [9.251, 3.586, 4.649], [-1.152, 10.017, 4.649], [5.427, 6.218, 4.649], [-1.152, 2.42, 4.649], [4.386, 0.0, 4.649], [4.386, 7.597, 4.649], [-2.193, 3.798, 4.649], [0.203, 5.205, 4.649], [6.782, 1.406, 4.649], [6.782, 9.003, 4.649], [1.97, 1.372, 4.649], [1.97, 8.969, 4.649], [8.549, 5.171, 4.649], [4.406, 4.818, 4.649], [10.985, 1.02, 4.649], [-2.173, 8.617, 4.649], [1.51, 2.211, 6.091], [1.51, 9.808, 6.09], [8.089, 6.01, 6.09], [3.909, 4.0, 6.091], [10.489, 0.202, 6.091], [-2.669, 7.799, 6.09], [1.159, 5.184, 6.09], [7.739, 1.386, 6.09], [7.739, 8.983, 6.091], [2.193, 3.798, 6.103], [8.772, 0.0, 6.103], [-4.386, 7.597, 6.103], [-0.219, 9.982, 6.104], [6.36, 6.183, 6.105], [-0.219, 2.385, 6.105], [4.623, 2.416, 6.105], [4.623, 10.013, 6.104], [-1.956, 6.215, 6.104], [-4.404, 10.393, 6.105], [2.174, 6.594, 6.104], [8.753, 2.796, 6.104], [5.077, 1.589, 7.57], [5.076, 9.185, 7.57], [-1.503, 5.387, 7.57], [-3.914, 11.199, 7.57], [2.664, 7.4, 7.57], [9.243, 3.602, 7.57], [-1.162, 10.003, 7.57], [5.417, 6.204, 7.57], [-1.162, 2.406, 7.57], [4.386, 0.0, 7.677], [4.386, 7.597, 7.677], [-2.193, 3.798, 7.676], [0.214, 5.17, 7.536], [6.793, 1.371, 7.536], [6.793, 8.968, 7.536], [1.995, 1.399, 7.536], [1.995, 8.996, 7.536], [8.574, 5.198, 7.536], [4.37, 4.827, 7.536], [10.949, 1.028, 7.536], [-2.209, 8.625, 7.536], [1.546, 2.218, 8.98], [1.546, 9.815, 8.98], [8.124, 6.017, 8.98], [3.885, 4.028, 8.98], [10.465, 0.229, 8.98], [-2.694, 7.826, 8.98], [1.149, 5.149, 8.979], [7.728, 1.351, 8.979], [7.728, 8.948, 8.979], [2.193, 3.798, 9.135], [8.773, 0.0, 9.135], [-4.386, 7.597, 9.135], [-0.141, 9.947, 8.944], [6.438, 6.149, 8.944], [-0.141, 2.35, 8.944], [4.615, 2.501, 8.944], [4.615, 10.098, 8.944], [-1.965, 6.299, 8.944], [-4.475, 10.343, 8.944], [2.105, 6.545, 8.944], [8.684, 2.746, 8.944], [4.546, 1.866, 2.36], [4.546, 9.463, 2.36], [-2.033, 5.664, 2.36], [-3.89, 10.602, 2.359], [2.69, 6.803, 2.359], [9.268, 3.005, 2.359], [-0.657, 10.323, 2.36], [5.922, 6.525, 2.36], [-0.657, 2.727, 2.36], [1.971, 1.461, 2.0], [1.971, 9.058, 2.0], [8.55, 5.26, 2.0], [4.328, 4.775, 2.0], [10.907, 0.976, 2.0], [-2.251, 8.573, 2.0], [0.28, 5.159, 2.0], [6.859, 1.361, 2.0], [6.859, 8.958, 2.0], [4.643, 1.978, 9.814], [4.64, 9.573, 9.814], [-1.939, 5.775, 9.814], [-4.035, 10.629, 9.814], [2.547, 6.829, 9.813], [9.124, 3.032, 9.814], [-0.609, 10.185, 9.814], [5.971, 6.391, 9.813], [-0.608, 2.59, 9.813], [2.047, 1.398, 10.263], [2.047, 8.996, 10.263], [8.625, 5.197, 10.263], [4.343, 4.872, 10.263], [10.923, 1.074, 10.263], [-2.236, 8.67, 10.263], [0.192, 5.122, 10.264], [6.771, 1.324, 10.264], [6.771, 8.922, 10.264]], "held_atoms": [0, 1, 2, 3, 4, 5, 6, 7, 8, 9, 10, 11, 12, 13, 14, 15, 16, 17, 18, 19, 20, 21, 22, 23, 24, 25, 26, 27, 28, 29, 30, 31, 32, 33, 34, 35, 36, 37, 38, 39, 40, 41, 105, 106, 107, 108, 109, 110, 111, 112, 113, 114, 115, 116, 117, 118, 119, 120, 121, 122], "kicked_atoms": [84, 132], "direction_of_the_kick": [0, 0, 1], "moves_of_over_0.2_Å_by_the_end_of_the_trial_at_21.86_eV": {"Si 71": [-0.39, -0.03, -0.36], "N 81": [0.22, -0.07, -0.01], "Si 84": [-1.02, 1.76, 4.74], "Si 90": [0.03, 0.24, -0.02], "N 93": [0.11, 0.4, 0.05], "N 98": [0.29, 0.2, 4.45], "N 99": [-0.18, -0.17, -0.12], "N 103": [-0.17, 0.35, 0.0], "H 123": [-0.54, -0.23, -0.23], "H 124": [0.37, 0.07, -0.01], "H 125": [0.2, -0.04, -0.01], "H 127": [-0.27, 0.43, 0.01], "H 131": [0.36, -0.67, 2.86], "F 132": [-2.24, 3.93, 3.56], "F 135": [0.39, -0.52, 0.0], "F 136": [0.25, -0.26, -0.04], "F 138": [0.16, 0.15, 0.03]}}, "run_times": ["r²SCAN relaxation in VASP (141 atoms): 1,030 s on 32 vCPUs (AMD EPYC).", "single point in VASP (r²SCAN), 6 runs (137 to 141 atoms): 100 to 1,184 s each on 32 vCPUs (AMD EPYC, Intel Xeon).", "single points of a free atom or molecule in VASP, in several spin states (r²SCAN), 3 runs (2 to 4 atoms): 29 to 58 s each on 16 vCPUs (AMD EPYC, Intel Xeon).", "a leg of a r²SCAN trajectory in VASP, 14 runs (141 atoms): 1,307 to 4,698 s each on 32 vCPUs (AMD EPYC, Intel Xeon).", "single points in VASP (r²SCAN, r²SCAN+rVV10, PBEsol, RPBE), 2 runs (139 to 141 atoms): 120 to 239 s each on 32 vCPUs (Intel Xeon).", "single points of a free atom or molecule in VASP, in several spin states (r²SCAN, r²SCAN+rVV10, PBEsol, RPBE) (2 atoms): 60 s on 16 vCPUs (AMD EPYC).", "r²SCAN single point in VASP, with Bader's charges by critic2 (141 atoms): 157 s on 32 vCPUs (AMD EPYC).", "single points in VASP (r²SCAN, HSE06), 2 runs (139 to 141 atoms): 842 to 1,455 s each on 32 vCPUs (AMD EPYC).", "single points of a free atom or molecule in VASP, in several spin states (r²SCAN, HSE06) (2 atoms): 52 s on 16 vCPUs (AMD EPYC)."]}